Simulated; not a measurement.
{"formula": "GdSn3", "space_group": "Pm-3m", "property": "orbital make-up of the electronic states", "method": {"name": "r²SCAN, with Löwdin's projections of the states", "program": "our DFT code", "known_error": "In our tests on 61 crystals, our DFT code and VASP agreed within 0.05 eV on a centre and 1 point on a share nine times in ten, but another choice of orbitals often changes a share by 10 to 60% of itself, and typically moves a centre by 0.1 eV, or by 0.3 for an early metal's d and 0.7 for a metal's p."}, "notes": ["Our DFT code projects the states on free atoms' orbitals, made orthogonal by Löwdin's method, and our own script averages over energy, so counts and shares are approximate.", "A shell's centre is the mean energy of the middle 80% of its filled states, over all its element's atoms, and its marks are the means around their 10% and 90% points. Its count includes its share of the bonds, so a formally empty shell has one too.", "r²SCAN puts Gd's filled 4f states about 3 eV too high, and its empty ones too low.", "Energies are from the Fermi level, and states are counted down to −12 eV, or −17 for Gd 5d, Sn 5s and Sn 5p. A shell may have gaps between its marks, so its centre is a mean and needn't be a level. Weight in a distant band can pull a mark far out, and the centre too.", "Densities of states are of both spins, and are converged to about 5%, except beside narrow peaks and in dips. Those at the Fermi level are averaged over about 0.1 eV, so beside a steep edge they take in its tail.", "The rest of the states lies in shells that aren't named, such as most elements' outer s, or in no orbital, as between the atoms. Most metals' empty p shells aren't projected on, so their neighbours' counts and shares take in part of that weight.", "The d shell of Gd is wide enough to take in part of the neighbours' states, so its weight in the filled states and at the Fermi level can be too high.", "These states are calculated without spin–orbit coupling, which would split Gd 4f and Sn 5p.", "The remaining notes are on the crystal's structure and ground state.", "r²SCAN puts grey tin, the reference for Sn, about 0.1 eV per atom too far below white tin, the metal (against the real difference in Mehl et al., arXiv:2010.07168). So a metal's formation energy can be about 0.1 eV too high for each Sn atom, as our fit to measured intermetallics also finds, with a wide scatter. That changes its energy above the hull only where elemental Sn is a competing phase.", "r²SCAN can choose the wrong magnetic order in a metal."], "structure": {"cell": {"a": 4.704}, "sites": [["Gd", "1a", 0, 0, 0], ["Sn", "3c", 0, 0.5, 0.5]], "relaxed_in": "r²SCAN", "starting_structure": "a measured one from the Crystallography Open Database"}, "values": {"filled_shells": {"Gd 5d": {"electrons_per_atom": 2.3, "centre_eV": -3.06, "lower_mark_eV": -7.7, "upper_mark_eV": -0.6}, "Gd 4f": {"electrons_per_atom": 7.1, "centre_eV": -5.9, "lower_mark_eV": -5.9, "upper_mark_eV": -5.8}, "Sn 5s": {"electrons_per_atom": 1.5, "centre_eV": -7.18, "lower_mark_eV": -10.0, "upper_mark_eV": -2.2}, "Sn 5p": {"electrons_per_atom": 2.5, "centre_eV": -3.24, "lower_mark_eV": -8.0, "upper_mark_eV": -0.8}}, "states_at_the_fermi_level_per_eV_per_atom": 0.58, "mean_states_per_eV_per_atom_in_ranges_from_the_fermi_level": {"−1.5 to 0 eV": 0.44, "−0.3 to 0 eV": 0.5, "0 to 0.3 eV": 0.53, "0 to 1.5 eV": 1.59}, "shares_at_the_fermi_level_percent": {"Sn 5p": 53, "Gd 5d": 22, "Sn 5s": 13, "Gd 4f": 7, "the rest": 5}, "states_at_the_fermi_level_per_eV_per_atom_of_its_element": {"Gd 5d": 0.51, "Gd 4f": 0.16, "Sn 5s": 0.099, "Sn 5p": 0.41}}, "ground_state": {"method": "r²SCAN", "program": "our DFT code", "energy_above_hull_meV_per_atom": 46, "magnetic_order": "antiferromagnetic"}, "notes_on_the_results": {"notes": ["Within 1.5 eV of the Fermi level the density of states, per eV and atom and averaged over about 0.1 eV, is highest (5.40) at +1.20 eV. It stays above half of that from +1.07 to +1.33 eV. Within 1.5 eV of the Fermi level it is lowest (0.25) at −0.65 eV."]}, "run_times": {"this_property": ["Our DFT code, r²SCAN single point with density of states (8 atoms, 256 k-points, 1,372-point k-mesh for the density of states, spin-polarised): 23 s on 16 vCPUs (AMD EPYC)."]}}